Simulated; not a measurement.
{"property": "hyperfine couplings of a paramagnetic defect, as ESR and ENDOR would see them", "host": "zinc-blende GaP", "formula": "GaP", "defect": "Sn on a site of P", "symbol": "Sn_P", "charge": 0, "spin_S": "1/2", "method": "Every coupling is calculated by DFT, and not measured, in the plane-wave PAW program VASP 6.6.1 (a patched build), with the tensors as in Szász, Hornos, Marsman and Gali (Phys. Rev. B 88, 075202). Each is under its method's name: the screened hybrid HSE06; DD-PBE0, an unscreened hybrid with a share of 1/ε∞ = 0.107 of exact exchange (with ε∞ from r²SCAN in our DFT code); the meta-GGA r²SCAN; or the GGA PBEsol. With less exact exchange a trapped carrier tends to spread further. The cell has 216 sites, on r²SCAN's lattice from our DFT code, with one mean-value k-point, a cutoff of 400 eV and the PAW files Ga_GW, P_GW and Sn_d_GW. The starting structure and the spin came from an earlier search over sites, shapes and spins, in r²SCAN and HSE06 in our DFT code. HSE06 relaxed it at that spin, aiming at forces under 0.05 eV/Å. Each method was then made self-consistent at that one structure and spin, from HSE06's orbitals. To show the one k-point's error, which is probably smaller in the hybrids, PBEsol was also run on a 2×2×2 Monkhorst–Pack mesh. It leaves out the frozen core's polarisation at Ga, P and Sn. No quadrupole coupling is given for Ga, as the field gradient there depends too much on the PAW file or on spin–orbit coupling. The calculation is scalar-relativistic, with no spin–orbit coupling, and so has no g shift and no orbital term. It has no vibrations either. Nuclear spins, moments and abundances are from EasySpin's table, after Stone (IAEA INDC(NDS)-0658 and 0650).", "lab_check": "For nuclei other than transition-metal guests' own, the method passed its check against 73 measured couplings of 45 centres: HSE06's median error in a coupling's size was 7%, with 65 within 30%. DD-PBE0's was 7%, r²SCAN's 10% and PBEsol's 19%. HSE06's median error in 16 measured quadrupole couplings' sizes was 8%, and 58 of 71 centres had the point group of their source's model. Signs weren't checked, and many of the measured values were read from abstracts or from others' tables. Another 8 measured centres have no finished calculation.", "known_error": "In tests in HSE06 on a few centres, the largest coupling of the atom with the most spin changed by up to 7% in a cell twice as large (5 centres, in SiC, AlN, Si₃N₄ and HfO₂), by up to 3% with a higher cutoff and finer grids (9 centres), and by under 1% when relaxed further (10). In the first two of those tests, weaker couplings changed by up to 11% and 6%. All of those were at the Γ point. For five more centres in smaller cells of InGaZnO₄, In₂O₃ and ZnO, three of them at a mean-value point, the higher cutoff and finer grids changed none by over 4%. In narrower gaps the spin reaches further, and the errors are larger: for Se⁺ in Si, in PBEsol, 512 sites on a mesh changed the nearest Si's coupling by about 20%, and a weaker one by over a factor of two. Each PAW file was tested on a few small radicals or free ions, against all-electron X2C in PySCF in the same functional, with the coupling's operator by our own code. Each isotope below has VASP's error in a for the worst test with s-like spin, and for the worst with pure p or d spin, whose a comes from polarisation alone, where there was such a test. Those errors are percentages of the all-electron HSE06 value, and a positive one lies on the side away from zero. With p or d spin, much of r²SCAN's and PBEsol's difference from HSE06 in a is this error in the core's treatment, so b and the atoms' spins compare the functionals more fairly. The field gradients weren't tested in that way. Quadrupole couplings of B, Zn, Ga, Ge and In may be somewhat off. Searching 47 defects again, with three times the random moves, found a state that was over 0.1 eV lower at 5 of their 154 stable charges (3%), all in oxides.", "definitions": "Couplings are for H = S·A·I, with the state's whole spin S, and include the sign of the isotope's magnetic moment. The isotropic part a is the contact term. The axial part b is half of the dipolar principal value of largest size, so an axial tensor has a + 2b along its axis and a − b across it. At g = 2, 28.0 MHz splits a line by 1 mT. Vzz is the electric field gradient's principal value of largest size, and η is |Vxx − Vyy|/|Vzz|. In the methods other than HSE06, b and Vzz are from the principal values whose axes lie nearest to HSE06's. An atom's spin is the net spin, in electrons, of all the space that is nearer to it than to any other atom, so a vacancy's is shared among its neighbours. The parts by angular momentum are those within its PAW sphere, which misses much of a diffuse orbital and can take in some of a neighbour's. Places are in Å from the defect's middle. They and the axes are in the Cartesian frame of the primitive cell below. A small v is a vacancy.", "structure_in_HSE06": {"in_words": "One Sn lies on a 4-fold site of P, with 4 Ga at 2.52 to 2.66 Å.", "atoms_as_element_x_y_z_spin": ["Sn 0.00 0.00 0.00 0.28", "Ga 1.52 -1.42 1.41 0.00", "Ga -1.41 1.54 1.41 0.02", "Ga -1.40 -1.41 -1.58 0.03", "Ga 1.51 1.53 -1.57 0.20"]}, "spin_on_all_atoms_by_element": {"HSE06": {"Ga": 0.33, "P": 0.39, "Sn": 0.28}, "DD-PBE0": {"Ga": 0.31, "P": 0.43, "Sn": 0.25}, "r²SCAN": {"Ga": 0.3, "P": 0.44, "Sn": 0.26}, "PBEsol": {"Ga": 0.3, "P": 0.49, "Sn": 0.21}, "PBEsol on the mesh": {"Ga": 0.31, "P": 0.47, "Sn": 0.22}}, "isotopes": {"¹¹⁹Sn": {"I": "1/2", "γ/2π_MHz/T": -15.966, "natural_abundance_percent": 8.59, "tests_on_radicals": {"with s-like spin": {"all_electron_a_in_HSE06_MHz": -4108, "VASP's_error_percent": {"HSE06": -2, "r²SCAN": -3, "PBEsol": 4}}, "with pure p spin": {"all_electron_a_in_HSE06_MHz": -1134, "VASP's_error_percent": {"HSE06": -9, "r²SCAN": -22, "PBEsol": 8}}, "VASP's_error_in_b_in_HSE06_percent": 0}}, "⁶⁹Ga": {"I": "3/2", "γ/2π_MHz/T": 10.248, "Q_barn": 0.171, "natural_abundance_percent": 60.108, "tests_on_radicals": {"with s-like spin": {"all_electron_a_in_HSE06_MHz": 1783, "VASP's_error_percent": {"HSE06": 1, "r²SCAN": -4, "PBEsol": 1}}, "with pure p spin": {"all_electron_a_in_HSE06_MHz": -310, "VASP's_error_percent": {"HSE06": 6, "r²SCAN": 39, "PBEsol": 2}}, "VASP's_error_in_b_in_HSE06_percent": 3}}, "³¹P": {"I": "1/2", "γ/2π_MHz/T": 17.251, "natural_abundance_percent": 100.0, "tests_on_radicals": {"with s-like spin": {"all_electron_a_in_HSE06_MHz": 1159, "VASP's_error_percent": {"HSE06": 2, "r²SCAN": -4, "PBEsol": 3}}, "with pure p spin": {"all_electron_a_in_HSE06_MHz": 131, "VASP's_error_percent": {"HSE06": 14, "r²SCAN": -21, "PBEsol": 31}}, "VASP's_error_in_b_in_HSE06_percent": -1}}}, "about_the_shells": "No symmetry was imposed on the runs. The approximate point group has those of the crystal's operations that keep the nearby atoms within 0.07 Å (0.2 Å in a flexible network, if its bonds match), and the main spins and their couplings within 15%, in HSE06 or on a mesh if one was run. Spins and tensors are averaged over it, since the supercell and its k-point often have less symmetry than the defect. Where they split like nuclei by more than that, the group found is too low. A shell is the nuclei of one element that lie about as far from the defect's middle and whose principal values match within about 5% of the largest, by symmetry or by chance. Its values are their mean, and its place, neighbours and axis are those of one of them. Only the defect's own atoms, those with the most spin and the most strongly coupled are given, and none that lies nearly as close to the defect's image in the next cell. The values are for one frozen structure, whose spin can be gathered on fewer atoms than ESR finds. A real centre that hops or tunnels between like distortions shows their average, and one on another of the host's sites may differ.", "shells": [{"nucleus": "¹¹⁹Sn", "count": 1, "role": "the defect's own and the one with the most spin in HSE06", "place_Å": "0.00 0.00 0.00", "neighbours": "4 Ga at 2.52 to 2.66 Å", "spin_on_each_atom": {"HSE06": 0.281, "DD-PBE0": 0.254, "r²SCAN": 0.26, "PBEsol": 0.214, "PBEsol on the mesh": 0.218}, "spin_in_its_sphere_in_HSE06": {"s": 0.001, "p": 0.188, "d": 0.007}, "isotropic_a_MHz": {"DD-PBE0": 204}, "axial_b_MHz": {"HSE06": -319, "DD-PBE0": -292, "r²SCAN": -296, "PBEsol": -246, "PBEsol on the mesh": -235}, "principal_values_in_HSE06_MHz": [562, 556, -398], "axis_of_b_in_HSE06": "0.71 0.55 -0.44"}, {"nucleus": "⁶⁹Ga", "count": 1, "place_Å": "1.51 1.53 -1.57", "from_the_nearest_atom_with_the_most_spin_Å": 2.66, "neighbours": "3 P at 2.33 to 2.34 Å and 1 Sn at 2.66 Å", "spin_on_each_atom": {"HSE06": 0.197, "DD-PBE0": 0.173, "r²SCAN": 0.176, "PBEsol": 0.141, "PBEsol on the mesh": 0.139}, "spin_in_its_sphere_in_HSE06": {"s": 0.01, "p": 0.144, "d": 0.018}, "isotropic_a_MHz": {"HSE06": 104, "DD-PBE0": 94.8, "r²SCAN": 70.2, "PBEsol": 94.8, "PBEsol on the mesh": 92.7}, "axial_b_MHz": {"HSE06": 61.4, "DD-PBE0": 54.2, "r²SCAN": 56.7, "PBEsol": 43.5, "PBEsol on the mesh": 42.5}, "principal_values_in_HSE06_MHz": [227, 43.6, 42.5], "axis_of_b_in_HSE06": "0.60 0.57 -0.56"}, {"nucleus": "³¹P", "count": 1, "place_Å": "-2.70 -2.70 -0.06", "from_the_nearest_atom_with_the_most_spin_Å": 3.82, "neighbours": "4 Ga at 2.36 to 2.38 Å", "spin_on_each_atom": {"HSE06": 0.052, "DD-PBE0": 0.053, "r²SCAN": 0.054, "PBEsol": 0.052, "PBEsol on the mesh": 0.049}, "spin_in_its_sphere_in_HSE06": {"s": 0.003, "p": 0.03, "d": 0.001}, "isotropic_a_MHz": {"HSE06": 48.4, "DD-PBE0": 41.8, "r²SCAN": 59.0, "PBEsol": 39.0, "PBEsol on the mesh": 42.6}, "axial_b_MHz": {"HSE06": 20.3, "DD-PBE0": 20.8, "r²SCAN": 20.8, "PBEsol": 20.3, "PBEsol on the mesh": 18.3}, "principal_values_in_HSE06_MHz": [89.0, 28.8, 27.4], "axis_of_b_in_HSE06": "0.69 0.64 -0.33"}, {"nucleus": "³¹P", "count": 1, "place_Å": "2.76 2.77 -0.02", "from_the_nearest_atom_with_the_most_spin_Å": 3.91, "neighbours": "4 Ga at 2.34 to 2.37 Å", "spin_on_each_atom": {"HSE06": 0.058, "DD-PBE0": 0.058, "r²SCAN": 0.057, "PBEsol": 0.055, "PBEsol on the mesh": 0.052}, "spin_in_its_sphere_in_HSE06": {"s": 0.003, "p": 0.032, "d": 0.002}, "isotropic_a_MHz": {"HSE06": 43.2, "DD-PBE0": 37.5, "r²SCAN": 56.6, "PBEsol": 35.1, "PBEsol on the mesh": 36.5}, "axial_b_MHz": {"HSE06": 22.5, "DD-PBE0": 22.3, "r²SCAN": 22.1, "PBEsol": 20.9, "PBEsol on the mesh": 19.0}, "principal_values_in_HSE06_MHz": [88.2, 21.9, 19.5], "axis_of_b_in_HSE06": "0.72 0.69 0.06"}, {"nucleus": "³¹P", "count": 1, "place_Å": "2.78 0.01 -2.80", "from_the_nearest_atom_with_the_most_spin_Å": 3.94, "neighbours": "4 Ga at 2.34 to 2.37 Å", "spin_on_each_atom": {"HSE06": 0.048, "DD-PBE0": 0.048, "r²SCAN": 0.048, "PBEsol": 0.046, "PBEsol on the mesh": 0.041}, "spin_in_its_sphere_in_HSE06": {"s": 0.002, "p": 0.027, "d": 0.002}, "isotropic_a_MHz": {"HSE06": 31.1, "DD-PBE0": 27.1, "r²SCAN": 43.4, "PBEsol": 25.9, "PBEsol on the mesh": 25.4}, "axial_b_MHz": {"HSE06": 18.9, "DD-PBE0": 18.9, "r²SCAN": 18.8, "PBEsol": 17.8, "PBEsol on the mesh": 15.6}, "principal_values_in_HSE06_MHz": [68.9, 13.3, 11.0], "axis_of_b_in_HSE06": "0.74 -0.01 -0.67"}, {"nucleus": "³¹P", "count": 1, "place_Å": "-2.72 0.05 2.71", "from_the_nearest_atom_with_the_most_spin_Å": 3.84, "neighbours": "4 Ga at 2.35 to 2.37 Å", "spin_on_each_atom": {"HSE06": 0.04, "DD-PBE0": 0.042, "r²SCAN": 0.043, "PBEsol": 0.042, "PBEsol on the mesh": 0.037}, "spin_in_its_sphere_in_HSE06": {"s": 0.002, "p": 0.024, "d": 0.001}, "isotropic_a_MHz": {"HSE06": 34.4, "DD-PBE0": 29.5, "r²SCAN": 43.1, "PBEsol": 28.0, "PBEsol on the mesh": 28.1}, "axial_b_MHz": {"HSE06": 16.1, "DD-PBE0": 16.6, "r²SCAN": 16.8, "PBEsol": 16.5, "PBEsol on the mesh": 14.0}, "principal_values_in_HSE06_MHz": [66.6, 18.8, 17.8], "axis_of_b_in_HSE06": "0.69 0.37 -0.62"}, {"nucleus": "³¹P", "count": 1, "place_Å": "0.00 2.80 -2.81", "from_the_nearest_atom_with_the_most_spin_Å": 3.97, "neighbours": "4 Ga at 2.33 to 2.37 Å", "spin_on_each_atom": {"HSE06": 0.034, "DD-PBE0": 0.033, "r²SCAN": 0.033, "PBEsol": 0.031, "PBEsol on the mesh": 0.033}, "spin_in_its_sphere_in_HSE06": {"s": 0.001, "p": 0.018, "d": 0.002}, "isotropic_a_MHz": {"HSE06": 22.5, "DD-PBE0": 19.3, "r²SCAN": 31.4, "PBEsol": 17.7, "PBEsol on the mesh": 17.4}, "axial_b_MHz": {"HSE06": 13.6, "DD-PBE0": 13.2, "r²SCAN": 13.2, "PBEsol": 11.9, "PBEsol on the mesh": 12.8}, "principal_values_in_HSE06_MHz": [49.7, 10.1, 7.64], "axis_of_b_in_HSE06": "0.08 0.72 -0.69"}, {"nucleus": "⁶⁹Ga", "count": 1, "place_Å": "1.52 -1.42 1.41", "from_the_nearest_atom_with_the_most_spin_Å": 2.52, "neighbours": "3 P at 2.35 to 2.36 Å and 1 Sn at 2.52 Å", "spin_on_each_atom": {"HSE06": 0.004, "DD-PBE0": 0.004, "r²SCAN": 0.002, "PBEsol": 0.005, "PBEsol on the mesh": 0.008}, "spin_in_its_sphere_in_HSE06": {"s": -0.003, "p": -0.004, "d": 0.006}, "isotropic_a_MHz": {"HSE06": -44.9, "DD-PBE0": -39.6, "r²SCAN": -38.5, "PBEsol": -31.0, "PBEsol on the mesh": -28.1}, "axial_b_MHz": {"HSE06": -0.5, "DD-PBE0": -0.68, "r²SCAN": -0.83, "PBEsol": -0.81, "PBEsol on the mesh": -0.49}, "principal_values_in_HSE06_MHz": [-45.9, -44.5, -44.3], "axis_of_b_in_HSE06": "0.99 -0.14 0.04"}], "agreement_between_methods": {"about": "Each is against HSE06. The overlap is 1 − Σ|s − s′|/Σ(|s| + |s′|) over all atoms, and is 1 where their spins are the same. The counts and the mean are over the shells above that have a principal value of 5 MHz or more in HSE06, and the mean is of the changes' sizes, in the principal value whose axis lies nearest to that of HSE06's largest.", "DD-PBE0": {"overlap_of_the_atoms'_spins": 0.95, "shells_with_the_same_sign_of_a": "8 of 8", "same_strongest_shell": true, "mean_change_in_the_largest_principal_value_percent": 8}, "r²SCAN": {"overlap_of_the_atoms'_spins": 0.95, "shells_with_the_same_sign_of_a": "8 of 8", "same_strongest_shell": true, "mean_change_in_the_largest_principal_value_percent": 16}, "PBEsol": {"overlap_of_the_atoms'_spins": 0.86, "shells_with_the_same_sign_of_a": "8 of 8", "same_strongest_shell": true, "mean_change_in_the_largest_principal_value_percent": 19}}, "host_crystal": {"space_group": "F-43m", "primitive_cell_Å": ["2.7260 -2.7260 0.0000", "-2.7260 0.0000 -2.7260", "2.7260 2.7260 0.0000"], "supercell_matrix": [[-3, -6, -3], [-3, 0, 3], [-3, 0, -3]], "nearest_image_Å": 16.4}, "run_times": ["a rough start in PBEsol or PBEsol+U, an HSE06 relaxation, and the couplings in HSE06 and then in the three other methods, and in PBEsol on a mesh, in VASP (216 atoms): 13,932 s on 32 vCPUs (AMD EPYC)."]}